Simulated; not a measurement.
{"formula": "Tl2H2Te", "space_group": "R-3m", "property": "spin–orbit splittings at the band edges", "method": {"name": "r²SCAN with spin–orbit coupling", "program": "dft", "known_error": "In our tests on 11 semiconductors with no atom heavier than tellurium, r²SCAN's split-off energies were typically 5% under the measured ones (in Carrier and Wei, arXiv:cond-mat/0403409), while its gaps are usually too narrow, and its spin splittings have had only one test against measurement (Sakano et al., arXiv:1205.3005)."}, "notes": ["The bands, and so the gap, were made self-consistent with spin–orbit coupling, with no atom moved.", "The crystal has an inversion, which with time reversal keeps every level twofold, so no band's spins are split.", "Coordinates of k are in the reciprocal axes of the conventional cell.", "The remaining notes are on the crystal's structure and ground state.", "With spin–orbit coupling a gap in r²SCAN+rVV10 is usually too narrow, so it needn't be nearer the real one than the gap without."], "caution": "Some of these results are doubtful; see the notes after them.", "structure": {"cell": {"a": 4.964, "c": 16.923}, "sites": [["Tl", "6c", 0, 0, 0.2384], ["H", "6c", 0, 0, 0.4778], ["Te", "3a", 0, 0, 0]], "relaxed_in": "r²SCAN+rVV10", "starting_structure": "a calculated one from the Alexandria database"}, "values": {"r²SCAN_gap_without_the_coupling_eV": 0.49, "r²SCAN_gap_with_the_coupling_eV": 0.1, "valence_top_at": "zone-boundary point k = (0, 0, 1.5)", "conduction_bottom_at": "Γ", "valence_spin_splitting_meV": 0, "valence_spin_splitting_coefficient_α_eV_Å": 0, "conduction_spin_splitting_meV": 0, "conduction_spin_splitting_coefficient_α_eV_Å": 0}, "ground_state": {"method": "r²SCAN+rVV10", "program": "dft", "energy_above_hull_meV_per_atom": 50, "magnetic_order": "none"}, "notes_on_the_results": {"notes": ["In so narrow a gap the coupling may have inverted the bands, which this calculation doesn't check.", "Without the coupling, the conduction edge at Γ has three levels within 1.17 eV. With it, the second pair of levels there lies 1.32 eV higher than the first, and the third 1.95 eV higher. The closest fit to one threefold level has a split-off energy of 1.25 eV. That doesn't count as a value, since levels so far apart may be unrelated, and fit by chance.", "Without the coupling, the valence edge isn't a threefold level that lies clear of the other bands, so it gets no split-off energy.", "The remaining notes are on the crystal's structure and ground state.", "The crystal's relaxation began in space group C2/m with 5 atoms in the primitive cell, and ended within 0.03 Å of the higher symmetry of space group R-3m.", "In r²SCAN+rVV10, a gap as narrow as this crystal's is often half the real one, or less."]}, "run_times": {"this_property": ["r²SCAN single point, 2 runs (5 atoms): 5 s (72 k-points) and 10 s (320 k-points) on 4 vCPUs (Intel Xeon).", "r²SCAN single point with band energies, 2 runs (5 atoms, 192 k-points): 7 s (bands at 10 k-points) and 15 s (bands at 299 k-points) on 4 vCPUs (Intel Xeon).", "r²SCAN+SOC single point with band energies (5 atoms, 144 k-points, with a search for the band edges over many further k-points): 8 s on 16 vCPUs (Intel Xeon).", "Together these used 4.6 vCPU-minutes."]}}